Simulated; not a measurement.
{"step": "CH3N(C)CH2* → CH3N(C)CH* + H*", "face": "Co(0001)", "about": "Part of a network of reactions for the thermal atomic layer deposition of Co on itself. The slab was cut from the crystal at rev-vdW-DF2's lattice (a = 2.478, c = 4.003 Å), and is 6.0 Å thick, with its lowest 50% of atoms held. It's a magnet in rev-vdW-DF2, with up to 1.7 μB on an atom, and the learned potentials that proposed its structures take no spin. In rev-vdW-DF2's tests of this slab with Cl, CO and an adatom, a finer k-mesh than the energies' moved an energy of adsorption by up to 0.02 eV (1.2%), a wider cell (where the site was the same) by 0.01 eV (0.7%), and more held layers by 0.02 eV (0.9%), where the percentages are of those energies' mean size. r²SCAN+rVV10 makes the clean slab a stronger magnet than rev-vdW-DF2 does (1.80 μB an atom against 1.67), and can stand apart on it: counted from CH₄ and H₂, it puts a C atom 0.67 eV higher, against at most 0.13 on the pure metals without spin.", "method": "Plane-wave PAW DFT in our DFT code. rev-vdW-DF2 made the structures and vibrations, from starts that learned potentials proposed, and r²SCAN+rVV10, optB88-vdW and RPBE are single points on those structures. optB88-vdW is close kin to rev-vdW-DF2, so their agreement shows little, and RPBE has no dispersion, so it binds large fragments too weakly. A star marks what is adsorbed. Each fragment is alone in its cell on a clean face, where a film that grows is crowded and rough. Energies are electronic, with no zero-point energy unless they say so. The slab is Co64, with its lowest 32 atoms held, in a cell of 0.85 nm² by 22.5 Å, with a dipole correction. Its k-mesh is 2×2 shifted for structures and 3×3 shifted for energies, which are extrapolated from a Gaussian smearing of 0.2 eV. Each energy had a search for lower electronic states. rev-vdW-DF2's also tested for a magnet, and the other methods have spin only where it found one. Wavenumbers are with the slab held still, so by the reduced mass the stretch of a bond to one of its atoms is too low, by up to about half where that atom is much the lighter. Reactants and products are each at their lowest found, and apart, from runs that aren't among those timed here. Atoms count as bonded within 1.22 times the sum of their covalent radii plus 0.1 Å, and hollows of different stacking aren't told apart.", "search": "The learned potential PET-MAD began 18 scans and 40 guesses with the bonds half made, and refined the lowest, which it also tried at 24 other places. Another learned potential climbed from 32 copies of the lowest tops. DFT tried 3 of the lowest paths, and a lower one may exist. Moves between sites and conformers are taken to be faster than the step. One calculator jumped between all these structures, which is the likely cause of any warning on its trajectory's energy.", "known_errors": ["Against 15 barriers of small molecules on Ru, Rh, Ir and NiAl, derived from measurements (three are those of functionals that match molecular beams, one of them RPBE), the mean absolute error was 0.41 eV (46% of the mean size) in rev-vdW-DF2, 0.50 (55%) in r²SCAN+rVV10, 0.35 (39%) in optB88-vdW and 0.16 (18%) in RPBE. On average rev-vdW-DF2 put the 7 from the gas 0.56 eV (77%) too low, the 5 splittings on the surface 0.29 eV (31%) too low and the 3 recombinations 0.28 eV (22%) too high. In rev-vdW-DF2, 29 differences between them of over 0.2 eV (0.87 on average) were 58% off, and 86% had the right sign. So rev-vdW-DF2 missed our pass mark (0.2 eV and 25%, with differences under 50% off and 85% right in sign). RPBE met it. Trends between faces are barely tested. No measured case had a halogen, a precursor or a large ligand, or was on Mo or a silicide.", "A random 162 steps were searched again on PET-MAD alone, about three times as hard and from another seed. In rev-vdW-DF2 its top was over 0.1 eV lower (about 14% of a typical barrier) in 24, and that much higher in 11. Only 10 of the lower ones were converged saddles that lead to the products, and those were at most 0.5 eV lower.", "As a test of the program alone, VASP made r²SCAN+rVV10 single points on the same structures for 1099 steps of smaller fragments without spin. Its barriers differed from our DFT code's by a mean 0.004 eV (0.6% of their mean size), and by at most 0.03."], "outcome": "The top is a saddle that was converged on DFT's forces, with a negative curvature along its mode. DFT relaxations from its two sides gave the structures before and after it. Those could stop at 0.05 eV/Å, so either may be a shelf and no true minimum.", "top_above_the_reactants_eV": {"rev-vdW-DF2": 0.49, "r²SCAN+rVV10": 0.49, "optB88-vdW": 0.61, "RPBE": 0.64, "range": "0.15 eV, 27% of their mean size (0.12 eV without RPBE)"}, "reaction_energy_eV": {"rev-vdW-DF2": -0.02, "r²SCAN+rVV10": -0.1, "optB88-vdW": 0.08, "RPBE": 0.12, "range": "0.22 eV, of values near zero (0.18 eV without RPBE)", "signs": "differ"}, "rates": {"about": "By transition-state theory, at kT/h over the highest in free energy of the top and the two sides, with no tunnelling, diffusion or count of equivalent paths. Where two fragments meet, a constant is per site, and is to be multiplied by both coverages. The adsorbate's atoms vibrate harmonically on a rigid slab, with imaginary modes and those under 50 cm⁻¹ raised to that, which understates the entropy of what is loosely bound.", "°C": [200, 300, 400], "forward": {"rev-vdW-DF2_zero_point_change_to_the_top_eV": -0.17, "rev-vdW-DF2_prefactor_over_the_top_at_300_°C_per_s": "1.3e+13", "log10_rate_constant_per_s": {"rev-vdW-DF2": [9.6, 10.3, 10.8], "r²SCAN+rVV10": [9.7, 10.3, 10.8], "optB88-vdW": [8.4, 9.3, 9.9], "RPBE": [8.0, 9.0, 9.7], "range": [1.7, 1.3, 1.1], "range_without_RPBE": [1.3, 1.0, 0.9]}}, "backward": {"rev-vdW-DF2_zero_point_change_to_the_top_eV": -0.03, "rev-vdW-DF2_prefactor_over_the_top_at_300_°C_per_s": "1.2e+13", "log10_rate_constant_per_s": {"rev-vdW-DF2": [7.8, 8.8, 9.5], "r²SCAN+rVV10": [7.0, 8.1, 8.9], "optB88-vdW": [7.6, 8.7, 9.4], "RPBE": [7.7, 8.7, 9.4], "range": [0.8, 0.7, 0.6], "range_without_RPBE": [0.8, 0.7, 0.6]}}}, "in_rev-vdW-DF2": {"apart": {"CH3N(C)CH2*": "C to 3 Co; N to 1 Co; C to 1 Co", "CH3N(C)CH*": "C to 3 Co (×2); N to 1 Co", "H*": "H to 3 Co"}, "along_the_path": {"before": {"eV_against_the_top_on_the_structures_mesh": -0.44, "parting_C3–H4_Å": 1.12, "bonded": "C to 3 Co; N to 1 Co; C to 2 Co"}, "top": {"eV_against_the_top_on_the_structures_mesh": 0.0, "parting_C3–H4_Å": 1.64, "bonded": "C to 3 Co (×2); N to 1 Co; H to 1 Co"}, "after": {"eV_against_the_top_on_the_structures_mesh": -0.53, "parting_C3–H4_Å": 2.76, "bonded": "C to 3 Co (×2); N to 1 Co; H to 3 Co"}}, "at_the_top": {"bonds_to_the_slab_Å": {"C1–Co(s)": [1.84, 1.84, 1.95], "N2–Co(s)": [2.08], "C3–Co(s)": [1.89, 2.1, 2.31], "H4–Co(s)": [1.53]}, "own_bonds_Å": {"C1–N2": 1.39, "N2–C3": 1.43, "C3–H5": 1.1, "N2–C6": 1.47, "C6–H7": 1.1, "C6–H8": 1.1, "C6–H9": 1.1}, "bader_charge_e": -0.73, "bader_charges_e": {"C1": -0.12, "N2": -1.07, "C3": 0.03, "H4": -0.07, "H5": 0.06, "C6": 0.31, "H7": 0.04, "H8": 0.06, "H9": 0.03}, "work_function_eV": {"clean": 5.21, "with_it": 4.06}, "d_band_centre_of_the_bonded_atoms_when_clean_eV": -1.39, "moment_of_the_cell_μB": {"clean": 106.89, "with_it": 103.75}, "largest_move_of_a_slab_atom_Å": 0.13, "wavenumbers_cm-1": "829i 95 109 170 228 297 317 342 438 458 597 629 791 873 972 1088 1122 1162 1289 1392 1428 1433 1782 2937 2946 3019 3052", "structure_Å": "C1 0.00 0.00 1.17; N2 0.28 1.07 2.02; C3 1.30 1.95 1.55; H4 2.74 1.18 1.59; H5 1.44 2.78 2.27; C6 -0.53 1.38 3.21; H7 -0.77 2.45 3.22; H8 -1.45 0.79 3.16; H9 0.04 1.11 4.11; Co(s) -0.10 1.58 0.03; Co(s) 1.22 -0.71 0.00; Co(s) -1.34 -0.66 0.10; Co(s) 2.44 1.49 0.12; Co(s) 1.16 3.67 0.02"}}, "run_times": ["a search for a fragment's poses with the learned potential PET-MAD (73 atoms): 350 s on 16 vCPUs (Intel Xeon).", "a search for a step's saddles with the learned potential PET-MAD (73 atoms): 273 s on 16 vCPUs (Intel Xeon).", "rev-vdW-DF2 search for a saddle and its ends in our DFT code, with the learned potential PET-MAD choosing the steps, 2 runs (73 atoms): 1,005 to 1,054 s each on 16 vCPUs (AMD EPYC).", "rev-vdW-DF2 relaxation of a slab in our DFT code (64 atoms): 82 s on 16 vCPUs (Intel Xeon).", "rev-vdW-DF2 single point on a slab in our DFT code, with a search for lower electronic states, 3 runs (64 to 73 atoms): 138 to 294 s each on 16 vCPUs (AMD EPYC, Intel Xeon).", "r²SCAN+rVV10 single point on a slab in our DFT code, with a search for lower electronic states, 2 runs (64 to 73 atoms): 241 to 331 s each on 16 vCPUs (AMD EPYC).", "optB88-vdW single point on a slab in our DFT code, with a search for lower electronic states, 2 runs (64 to 73 atoms): 277 to 318 s each on 16 vCPUs (Intel Xeon).", "RPBE single point on a slab in our DFT code, with a search for lower electronic states, 2 runs (64 to 73 atoms): 124 to 326 s each on 16 vCPUs (AMD EPYC, Intel Xeon).", "searches for saddles and their ends with a learned potential, and not DFT (73 atoms): 16 s on one shared H100.", "rev-vdW-DF2 force constants of an adsorbate by finite differences in our DFT code, 2 runs (73 atoms): 682 to 1,920 s each on 16 vCPUs (Intel Xeon)."]}